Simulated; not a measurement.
{"formula": "C8H15N3O3S", "space_group": "P-1", "property": "band gap", "method": {"name": "HSE06, without phonons or spin–orbit coupling, but for the values that name the coupling", "program": "dft", "known_error": "In our tests on crystals of molecules or rare-gas atoms, HSE06's gap was 2 to 4.6 eV narrower than our G₀W₀'s and 3.8 narrower than one measured band gap, though 0.3 above one edge of absorption."}, "notes": ["HSE06's band edges were sought on its k-mesh, at points where the ground state's bands lie at or near their edges, and where its own levels pointed to a narrower gap. So a place that symmetry doesn't fix is usually taken from those bands, and is only rough.", "Coordinates of k are in the reciprocal axes of the conventional cell."], "structure": {"cell": {"a": 7.373, "b": 8.686, "c": 8.971, "alpha": 72.6, "beta": 85.48, "gamma": 76.1}, "sites": [["C", "2i", 0.0064, 0.0398, 0.2578], ["C", "2i", 0.0067, 0.821, 0.6734], ["C", "2i", 0.1096, 0.7967, 0.154], ["C", "2i", 0.1356, 0.0061, 0.7909], ["C", "2i", 0.1442, 0.3474, 0.4392], ["C", "2i", 0.1788, 0.2079, 0.363], ["C", "2i", 0.3207, 0.3844, 0.4835], ["C", "2i", 0.3384, 0.931, 0.7866], ["H", "2i", 0.09, 0.8431, 0.5653], ["H", "2i", 0.0612, 0.4588, 0.3587], ["H", "2i", 0.085, 0.7066, 0.7537], ["H", "2i", 0.0559, 0.3161, 0.5428], ["H", "2i", 0.1213, 0.6123, 0.0548], ["H", "2i", 0.1703, 0.1916, 0.8861], ["H", "2i", 0.2605, 0.2395, 0.255], ["H", "2i", 0.262, 0.0941, 0.4411], ["H", "2i", 0.336, 0.6224, 0.1165], ["H", "2i", 0.2875, 0.488, 0.5341], ["H", "2i", 0.3606, 0.8116, 0.7636], ["H", "2i", 0.4048, 0.9121, 0.8973], ["H", "2i", 0.409, 0.0119, 0.6955], ["H", "2i", 0.4108, 0.4169, 0.3819], ["H", "2i", 0.4019, 0.2781, 0.5703], ["O", "2i", 0.1579, 0.4316, 0.9367], ["O", "2i", 0.3943, 0.2479, 0.8899], ["O", "2i", 0.4214, 0.4996, 0.8571], ["N", "2i", 0.0752, 0.1414, 0.8492], ["N", "2i", 0.195, 0.6693, 0.104], ["N", "2i", 0.3249, 0.3939, 0.8944], ["S", "2i", 0.2209, 0.9102, 0.2302]], "relaxed_in": "r²SCAN+rVV10", "starting_structure": "a measured one from the Crystallography Open Database"}, "values": {"band_gap_eV": 4.22, "gap_type": "indirect, but nearly direct", "valence_top_at": "zone-boundary point k = (0.5, 0, 0.5)", "conduction_bottom_at": "zone-boundary point k = (0.5, 0, 0)", "least_direct_gap_eV": 4.24, "least_direct_gap_at": "near k = (0.5, 0, 0.25)", "band_gap_with_spin_orbit_eV": 4.22}, "ground_state": {"method": "r²SCAN+rVV10", "program": "dft", "energy_above_hull_meV_per_atom": 269, "band_gap_eV": 3.24, "magnetic_order": "none"}, "notes_on_the_results": {"notes": ["Spin–orbit coupling doesn't change the gap in r²SCAN on this structure, and so is taken not to change HSE06's.", "The remaining notes are on the crystal's structure and ground state.", "Its volume ends 8% smaller than in the measured structure from which it began. The calculation leaves out thermal and zero-point expansion."]}, "run_times": {"this_property": ["HSE06 single point with band energies (60 atoms, 12 k-points, bands at 7 k-points): 49 s on 16 vCPUs (Intel Xeon).", "r²SCAN single point, 2 runs (60 atoms): 9 s (18 k-points) and 11 s (80 k-points) on 16 vCPUs.", "r²SCAN single point with band energies, 2 runs (60 atoms, 18 k-points): 21 s (bands at 108 k-points) and 29 s (bands at 45 k-points) on 16 vCPUs (Intel Xeon).", "r²SCAN+SOC single point with band energies (60 atoms, 18 k-points, with a search for the band edges over many further k-points): 26 s on 16 vCPUs (Intel Xeon).", "Together these used 39 vCPU-minutes.", "Of these, the runs added for a study of the band edges with spin–orbit coupling (methods run: r²SCAN, r²SCAN+SOC) used 26 vCPU-minutes.", "A calculation may also rest on runs that weren't added for it."]}}